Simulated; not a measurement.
{"formula": "Ca3Ir2C", "space_group": "C2/c", "property": "surface energy and work function", "of": {"face": "(1 1 1)", "termination": "Ca, with Ca at 0.23 Å and Ca at 0.81 Å beneath it as cut"}, "method": {"name": "r²SCAN on a slab", "program": "dft", "known_error": "In our r²SCAN tests, work functions were 0.2 eV too low on average and up to 0.7 (37 faces of 16 crystals), and five elements' mean surface energies within 21% of measurement; compounds' are untested."}, "notes": ["The surface stress is rough: in our test on one face of a metal, it went from 0.8 to 1.9 N/m with the mesh and the thickness.", "The cut breaks 16.4 Ca–Ir (2.92 to 3.41 Å) and 3.3 Ca–C (2.67 Å) bonds per nm², besides 3.3 Ca–C (3.33 Å) contacts, for the two new faces together.", "The slab is bare and stoichiometric. A learned potential (PET-OMat) chose its cut and starting positions, from which r²SCAN relaxed it. A reconstruction may have been missed, and no other thickness was tried.", "The values leave out spin–orbit coupling."], "values": {"surface_energy_J_per_m2": 0.83, "work_function_eV": 2.34, "tensile_surface_stress_averaged_over_directions_N_per_m": 2.2, "outer_atoms_move_out_from_slab_middle_A": {"Ca": -0.17}}, "structure": {"cell": {"a": 8.985, "b": 8.305, "c": 7.052, "beta": 103.4}, "sites": [["Ca", "4e", 0, 0.1099, 0.25], ["Ca", "8f", 0.1728, 0.4304, 0.9812], ["Ir", "8f", 0.1664, 0.2281, 0.6305], ["C", "4e", 0, 0.7855, 0.25]], "relaxed_in": "r²SCAN", "starting_structure": "a calculated one from the Alexandria database", "slab": {"atoms": 36, "thickness_A": 12.6, "surface_cell": {"a": 6.12, "b": 10.09, "gamma": 99.6}}}, "ground_state": {"method": "r²SCAN", "program": "dft", "energy_above_hull_meV_per_atom": 0, "magnetic_order": "none"}, "run_times": {"this_property": ["The learned potential PET-OMat, first guess at the structure, which DFT may not use (12 atoms): 9 s on 4 vCPUs (AMD EPYC).", "The learned potential PET-OMat, screening and relaxations of candidate slabs, 3 runs (at most 112 atoms): from 99 s (1 face) to 9.4 min (16 faces) on 16 vCPUs (AMD EPYC), summing to 13 min.", "r²SCAN relaxation in a fixed cell, 4 runs (cell with vacuum): from 80 s (60 atoms, 15 k-points, 7 steps) to 5.3 min (60 atoms, 15 k-points, 15 steps) on 16 vCPUs, summing to 9.7 min.", "r²SCAN single point, 7 runs: from 28 s (12 atoms, 945 k-points) to 2.2 min (60 atoms, 35 k-points, cell with vacuum) on 16 vCPUs, summing to 7.9 min.", "Together these used 8.2 vCPU-hours.", "These runs were for 4 cuts of its faces together."]}}